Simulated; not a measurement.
{"material": "amorphous Al₄₄Ta₄₀Zr₁₆ oxide", "family": "optical oxide films and glasses", "design": {"base": "Al", "second": "Ta", "second_percent": 40, "third": "Zr", "third_percent": 16, "fourth": null, "fourth_percent": 0}, "nominal_atomic_percent": {"Al": 14.77, "O": 66.44, "Ta": 13.42, "Zr": 5.37}, "method": "The learned potential PET-MAD-S 1.6 cooled 6 melts of about 99 atoms (starting temperature 3900 to 4500 K) at 85 to 99 K/ps, with its pressure corrected to DFT's, to 45% of their starting temperature, and then to 300 K in a few ps. r²SCAN+rVV10 then relaxed each glass's atoms and volume at 0 K. Springs kept the hot anions from pairing. So fast a quench leaves more disorder than a real glass has, and the composition may really crystallise or unmix. VASP then calculated the cells in r²SCAN+rVV10 at one k-point, without spin. A cell counts as relaxed if no force is over 0.15 eV/Å. A learned potential proposes how the ions follow a strain or a field, and directions in which it slides are pinned. That can leave one cell's modulus a fifth too high. The moduli are Voigt's averages, an upper bound. Neighbours are counted within 1.32 times the cation's usual distance to its three nearest anions, and their means are over the cations. The mean bond length averages each kind of bond's median. The formation energy is from the elements' crystals and molecules, whose runs had their own cutoff and k-meshes, with no correction. The electrons' responses are plain r²SCAN's. The spectrum is of independent electrons on a finer mesh, with the empty bands raised by HSE06's shift. Tauc's line is fitted where α is 30,000 to 200,000 per cm, and no gap is given where it ends well below the cells' lowest transitions. The index is at 633 nm, from ε∞ in a finite field, with that spectrum's dispersion.", "check_against_measurements": {"summary": "Against measurements on dense films and bulk glasses of oxides and oxynitrides, this method's mean error, and its root-mean-square error in a change, were: density 1% low and 5% (45 cases); Young's modulus 18% low and 21% (29 cases); index 1% high and 3% (34 cases); dielectric constant κ 3% low and 37% (76 cases); Tauc gap 13% low and 23% (31 cases, and 1 with no value). Over amorphous materials of all sorts, they were 1% high and 2% for 50 bond lengths, and 1% high and 13% for 53 coordination numbers. No formation energy or thermal conductivity was compared.", "properties": {"density": {"bar": "met", "least_change_taken_as_resolved": "12%"}, "Young's modulus": {"bar": "missed, with an error in a change of 21% (23% among films), against a bar of 11% and 64% for predicting no change", "least_change_taken_as_resolved": "26%"}, "refractive index": {"bar": "missed, with an error in a change of 4.1% among films, against a bar of 3.5% and 19% for predicting no change", "least_change_taken_as_resolved": "7%"}, "dielectric constant κ": {"bar": "missed, with an error in a change of 37% (45% among films), against a bar of 15% and 90% for predicting no change", "least_change_taken_as_resolved": "57%"}, "Tauc gap": {"bar": "missed, with an error in a change of 23%, against a bar of 9% and 39% for predicting no change", "least_change_taken_as_resolved": "26%"}, "mean bond length": {"bar": "missed, with an error in a change of 2.7% among films, against a bar of 2% and 22% for predicting no change", "least_change_taken_as_resolved": "4%"}, "mean coordination number": {"bar": "missed, with an error in a change of 13% (15% among films), against a bar of 10% and 69% for predicting no change", "least_change_taken_as_resolved": "17%"}}}, "density_g_per_cm3": {"mean": 5.784, "standard_error": 0.058, "cells": 6}, "youngs_modulus_gpa": {"mean": 104.077, "standard_error": 4.666, "cells": 6}, "refractive_index": {"mean": 1.965, "standard_error": 0.014, "cells": 4}, "static_dielectric_constant": {"mean": 14.788, "standard_error": 0.857, "cells": 4}, "tauc_gap_ev": {"mean": 4.874, "standard_error": 0.046, "cells": 4}, "mean_coordination": {"mean": 5.275, "standard_error": 0.062, "cells": 6}, "mean_bond_length_angstrom": {"mean": 1.936, "standard_error": 0.007, "cells": 6}, "formation_energy_ev_per_atom": {"mean": -3.179, "standard_error": 0.008, "cells": 6}, "reuss_lower_bound_on_youngs_modulus_gpa": 80.879, "neighbours": {"Al": {"O": {"number": 4.523, "median_distance_angstrom": 1.8}}, "O": {"Al": {"number": 1.005, "median_distance_angstrom": 1.8}, "Ta": {"number": 1.162, "median_distance_angstrom": 1.977}, "Zr": {"number": 0.497, "median_distance_angstrom": 2.115}}, "Ta": {"O": {"number": 5.75, "median_distance_angstrom": 1.977}}, "Zr": {"O": {"number": 6.156, "median_distance_angstrom": 2.115}}}, "spectrum": {"note": "Near and below the gap it includes the defect states that so fast a quench leaves.", "photon_energy_ev": [3.9, 4.4, 4.9, 5.4, 5.9, 6.4, 6.9, 7.4, 7.9], "epsilon_2": [0.0, 0.001, 0.05, 0.416, 1.461, 2.842, 3.854, 4.25, 4.063]}, "notes_on_the_results": {"remarks": ["HSE06's highest filled and lowest empty levels at Γ, which may be a defect's, lie 4.37, 4.94, 4.76, 4.82 eV apart in the cells. It puts the six levels on each side of the gap 1.12 eV further apart, on average, than r²SCAN does.", "Tauc's line is fitted to the cells' mean r²SCAN spectrum of independent electrons, raised by that much, where α is 30,000 to 200,000 cm⁻¹. α first reaches 10,000 cm⁻¹ at 5.05 eV and 100,000 cm⁻¹ at 5.70 eV.", "The cells' own indices are 1.946, 1.938, 1.978, 1.997, and those cells' mean density is 5.854 g/cm³."]}, "run_times": ["melt and quench on the learned potential PET-MAD-S 1.6 (with VASP's single points, to correct its pressure), 6 runs (98 to 101 atoms): 6,152 to 7,685 s each on 4 vCPUs (AMD EPYC).", "r²SCAN+rVV10 relaxation in VASP, 6 runs (98 to 101 atoms): 234 to 917 s each on 16 vCPUs (AMD EPYC, Intel Xeon).", "r²SCAN response to a field in VASP, 4 runs (98 to 101 atoms): 1,169 to 2,293 s each on 16 vCPUs (AMD EPYC).", "r²SCAN+rVV10 force constants in VASP, 4 runs (98 to 101 atoms): 751 to 1,183 s each on 16 vCPUs (AMD EPYC).", "r²SCAN+rVV10 elastic constants in VASP, 6 runs (98 to 101 atoms): 680 to 1,269 s each on 16 vCPUs (AMD EPYC).", "HSE06 levels in VASP, 4 runs (98 to 101 atoms): 196 to 215 s each on 16 vCPUs (AMD EPYC).", "r²SCAN optical spectrum in VASP, 4 runs (98 to 101 atoms): 619 to 882 s each on 16 vCPUs (AMD EPYC)."]}